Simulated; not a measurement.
{"formula": "Sr3Pd2Cu3", "space_group": "Cmcm", "property": "Bader charges", "method": {"name": "r²SCAN, with Bader's analysis of the density", "program": "our DFT code", "known_error": "In our tests on over 100 crystals, our DFT code's and VASP's mean charges of an element differed by 0.01 e in the median, and by about 0.3 e at most, in perchlorates, where our DFT code's match a calculation with all the electrons."}, "notes": ["Sites are numbered by element in the order of the structure's list, and are given only where an element's atoms differ by 0.05 e or more.", "A Bader charge is not an oxidation state: in a salt it's usually smaller, and in an alloy it also counts how the atoms share the space.", "Our own script averages the atoms' charges, and gives any maximum of the density on a bond between two like atoms of a non-metal or metalloid to those atoms.", "Electrons between the atoms, as in an electride, count as an atom's unless the density has a maximum there."], "structure": {"cell": {"a": 4.321, "b": 11.142, "c": 15.971}, "sites": [["Sr", "4c", 0, 0.0735, 0.25], ["Sr", "8f", 0, 0.3603, 0.0877], ["Pd", "8f", 0, 0.3473, 0.6165], ["Cu", "4c", 0, 0.7784, 0.25], ["Cu", "8f", 0, 0.0742, 0.0541]], "relaxed_in": "r²SCAN", "starting_structure": "a calculated one from the Alexandria database"}, "values": {"mean_charges_e": {"Sr": 1.35, "Pd": -1.13, "Cu": -0.59}, "charges_of_unlike_sites_e": {"Cu1": -0.79, "Cu2": -0.49}, "mean_basin_volumes_Å3": {"Sr": 20.4, "Pd": 29.1, "Cu": 24.3}}, "ground_state": {"method": "r²SCAN", "program": "our DFT code", "energy_above_hull_meV_per_atom": 44, "magnetic_order": "none"}, "run_times": {"this_property": ["Our DFT code, r²SCAN single point with Bader charges (16 atoms, 288 k-points): 22 s on 16 vCPUs (AMD EPYC)."]}}